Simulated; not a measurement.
{"formula": "La2ZnSn", "space_group": "P4/mmm", "property": "Bader charges", "method": {"name": "r²SCAN, with Bader's analysis of the density", "program": "our DFT code", "known_error": "In our tests on over 100 crystals, our DFT code's and VASP's mean charges of an element differed by 0.01 e in the median, and by about 0.3 e at most, in perchlorates, where our DFT code's match a calculation with all the electrons."}, "notes": ["A Bader charge is not an oxidation state: in a salt it's usually smaller, and in an alloy it also counts how the atoms share the space.", "Our own script averages the atoms' charges, and gives any maximum of the density on a bond between two like atoms of a non-metal or metalloid to those atoms.", "Electrons between the atoms, as in an electride, count as an atom's unless the density has a maximum there.", "The values leave out spin–orbit coupling."], "values": {"mean_charges_e": {"La": 1.2, "Zn": -0.88, "Sn": -1.52}, "mean_basin_volumes_Å3": {"La": 25.7, "Zn": 27.5, "Sn": 36.9}}, "structure": {"cell": {"a": 5.261, "c": 4.179}, "sites": [["La", "2e", 0, 0.5, 0.5], ["Zn", "1a", 0, 0, 0], ["Sn", "1c", 0.5, 0.5, 0]], "relaxed_in": "r²SCAN", "starting_structure": "a calculated one from the Alexandria database"}, "ground_state": {"method": "r²SCAN", "program": "our DFT code", "energy_above_hull_meV_per_atom": 104, "magnetic_order": "none"}, "run_times": {"this_property": ["Our DFT code, r²SCAN single point with Bader charges (4 atoms, 1,782 k-points): 40 s on 4 vCPUs (Intel Xeon)."]}}